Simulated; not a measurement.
{"film": "amorphous In–Ga–Zn oxide (In:Ga:Zn = 10:1:1)", "defect": "an oxygen vacancy", "method": "Plane-wave PAW DFT in VASP 6.6.1, with the potentials In_d, Ga_d_GW, Zn, O and H, at 450 eV, in a periodic amorphous cell of about 72 metal atoms, made self-consistent at the one k-point (¼, ¼, ¼). Each run begins with a rough one in PBEsol, which in a charged cell gives a BRMIX warning, as it starts from neutral atoms. Every run is a single point at a structure that r²SCAN relaxed in our DFT code, in a cell that a learned potential had quenched. A defect's structure is a minimum from a search about one site. It needn't be the lowest there, nor its charge the stable one. The cell has one defect for about 100 O, and a uniform background cancels any charge. Its O are matched to the perfect film's by the least movement, which also names any vacant site, and a distance from the defect is from the nearest of that site and its H. r²SCAN and LAK are meta-GGAs, and HSE06 is a screened hybrid. A hyperfine coupling, as ESR or ENDOR sees it, is between the cell's one unpaired electron and a nucleus, with the atoms at rest, scalar relativity and no spin–orbit coupling. It has an isotropic (Fermi contact) part and a dipolar one, and its principal values include both. The core's polarisation is included for O, and left out for the metals. The nuclear g-factors are 5.586 for ¹H, −0.758 for ¹⁷O, 1.231 for ¹¹⁵In, 1.344 for ⁶⁹Ga and 0.350 for ⁶⁷Zn, from PySCF's table. An atom's spin is that within its own sphere, so the atoms' spins add up to less than one, and H's small sphere holds only about 37% of a neutral H atom's. The spread is the share of the atoms over which the spin lies, by the participation ratio of their spins' sizes. The pattern's standard deviation is that in field of all the ESR lines together, resolved splittings included, from the couplings of all the cell's In, Ga and H, taken as those isotopes, over all directions, at a g of 2 and in a much greater field. It isn't one line's width, and where one nucleus gives most of it, ESR may see separate lines. In, Ga and Zn count as bonded to O within 2.65, 2.35 and 2.5 Å, and to H within 2.45, 2.2 and 2.25, and H to O within 1.3.", "film's_making": "The film is modelled by 7 cubic, periodic and stoichiometric cells of 177 atoms, with no surface and no hydrogen of their own. A learned potential cooled each from a melt, at 30 K/ps from 1,900 to 700 K, at no pressure. Most compositions were cooled more slowly, but those like this one then tend to crystallise. 1 more of this film's cells was dropped for beginning to crystallise. r²SCAN relaxed the cells to zero pressure, though a cube keeps a shear stress of about 1 GPa, and aged them: it put a vacancy (neutral, and +2) or a proton at each O, or a hydride beside each metal atom, relaxed, undid that and relaxed again, and kept any form that was over 0.04 eV lower with no O–O or metal–metal bond. A wider search can still find lower ones. A sputtered or ALD film isn't made so, and its structure may differ.", "known_errors": "Such a form is almost never the stable one, and many sites have none. Of about 2,100, 99% lay over the mean of the two neighbouring charges in HSE06, and a neutral H atom by 1.7 to 3.2 eV. In eight small radicals in r²SCAN, each element's largest principal values were on average within 3% of those of PySCF with all electrons. In another, whose spin lies in a p orbital of O, r²SCAN's isotropic part there was 50% too large, and HSE06's 4%. At a Zn with spin in its d shell, the core's term that is left out can exceed the isotropic coupling. In six defects' cells in r²SCAN, four k-points moved the largest isotropic coupling by at most 3%, though in three the gap closed, so a larger cell, which wasn't tried, might not hold the electron so. LAK's and HSE06's values are at r²SCAN's structure, and would differ at their own. No second code has repeated a film.", "lab_check": "Against the largest principal values at ten nuclei, of interstitial Zn in ZnSe, H in CaF₂, muonium in MgO and the radicals ZnH, GaO and InO, HSE06's median miss was 5%, with eight within 30%, which passes our bars of 15% and three quarters. r²SCAN's was 5%, and LAK's 6%. But the only Ga and In among them, in GaO and InO, were 46 and 68% too small in HSE06, 30 and 44% in r²SCAN, and 10 and 12% in LAK. We found no measured coupling of a vacancy, or in a film.", "series": "Hyperfine couplings: oxygen vacancies in amorphous In–Ga–Zn oxide (In:Ga:Zn = 10:1:1)", "cell": {"name": "cell 6, site 122", "atoms_with_no_defect": "In60 Ga6 Zn6 O105", "side_Å": 13.31, "film's_density_g/cm³": 6.57}, "charge": "+1", "metals_about_the_vacant_site_in_the_perfect_film": "Ga2Zn", "atoms_within_4_Å_of_the_defect_or_described_below,_by_their_numbers_in_this_cell,_xyz_in_Å": "the vacant site: 0.00 0.00 0.00; Ga 61: 0.99 0.31 1.47; Ga 62: 0.88 -1.05 -1.36; Zn 69: -1.83 -0.58 0.92; O 78: -0.08 -1.15 1.88; O 128: 0.46 -2.66 -0.60; O 106: -2.48 1.14 0.50; O 92: 0.39 1.80 2.23; O 147: 2.57 -0.31 -1.47; O 137: 0.10 -0.81 -2.97; O 151: 2.77 0.07 1.55; Ga 65: -1.04 0.73 -2.95; O 83: 0.46 1.82 -2.65; O 121: 1.10 3.11 -0.40; O 156: -2.51 -0.39 -2.32; In 31: 2.41 1.94 -1.72; O 73: -2.88 -2.14 0.30; In 3: -0.82 3.36 -1.22; In 57: 1.00 -3.24 1.44; O 122: -2.12 2.27 -2.32; O 100: -2.86 -0.69 2.70; In 41: -1.17 -1.23 3.79; In 43: 0.71 -1.90 -4.68", "about_this_form": ["In r²SCAN this form's highest filled level lies over the conduction edge or within 0.6 eV of it, so in a larger cell the band may take its electrons."], "electrons": "one more than O²⁻, OH⁻, H⁻ and H₂ need", "spin's_spread": {"r²SCAN": 0.069, "LAK": 0.065, "HSE06": 0.056}, "atom_with_the_most_spin_in_its_sphere": {"r²SCAN": "Ga 62", "LAK": "Ga 62", "HSE06": "Ga 62"}, "nuclei,_which_are_any_H_and_the_atoms_with_the_most_spin_or_contact_density": [{"nucleus": "⁶⁹Ga of atom 62", "neighbours": "O at 1.80, 1.83 and 1.84 Å; nearest metal Ga at 3.06 Å", "from_the_defect_Å": 1.93, "in_the_perfect_film": "O at 1.82, 1.85, 1.86 and 1.88 Å; nearest metal Ga at 3.06 Å", "moved_from_there_Å": 0.11, "spin_in_s,_p_and_d": {"r²SCAN": "0.036 0.054 0.012", "LAK": "0.037 0.055 0.012", "HSE06": "0.038 0.058 0.014"}, "isotropic_coupling_MHz": {"r²SCAN": 692, "LAK": 710, "HSE06": 709}, "principal_values_MHz": {"r²SCAN": [651, 654, 772], "LAK": [664, 667, 801], "HSE06": [665, 668, 793]}}, {"nucleus": "⁶⁹Ga of atom 61", "neighbours": "O at 1.78, 1.80 and 1.86 Å; nearest metal Zn at 3.01 Å", "from_the_defect_Å": 1.8, "in_the_perfect_film": "O at 1.80, 1.82, 1.87 and 1.87 Å; nearest metal Zn at 3.03 Å", "moved_from_there_Å": 0.11, "spin_in_s,_p_and_d": {"r²SCAN": "0.032 0.048 0.011", "LAK": "0.031 0.048 0.011", "HSE06": "0.033 0.051 0.012"}, "isotropic_coupling_MHz": {"r²SCAN": 602, "LAK": 601, "HSE06": 603}, "principal_values_MHz": {"r²SCAN": [566, 568, 673], "LAK": [560, 562, 681], "HSE06": [566, 567, 678]}}, {"nucleus": "¹⁷O of atom 147", "neighbours_(and_how_many_O_each_metal_has)": "Ga at 1.84 Å (3 O), In at 2.09 Å (5 O), In at 2.27 Å (6 O)", "from_the_defect_Å": 2.98, "in_the_perfect_film": "Ga at 1.88 Å (4 O), In at 2.08 Å (5 O), In at 2.25 Å (6 O)", "moved_from_there_Å": 0.08, "spin_in_s,_p_and_d": {"r²SCAN": "0.005 0.059 0.000", "LAK": "0.005 0.064 0.000", "HSE06": "0.006 0.059 0.000"}, "isotropic_coupling_MHz": {"r²SCAN": -44.2, "LAK": -47.4, "HSE06": -45.6}, "principal_values_MHz": {"r²SCAN": [-32.3, -32.4, -67.8], "LAK": [-35.3, -35.8, -71.1], "HSE06": [-33.3, -33.4, -70.1]}}, {"nucleus": "¹⁷O of atom 78", "neighbours_(and_how_many_O_each_metal_has)": "Ga at 1.86 Å (3 O), Zn at 2.08 Å (4 O), In at 2.20 Å (5 O), In at 2.39 Å (6 O)", "from_the_defect_Å": 2.21, "in_the_perfect_film": "Ga at 1.87 Å (4 O), In at 2.14 Å (5 O), In at 2.23 Å (6 O), In at 2.56 Å (7 O)", "moved_from_there_Å": 0.93, "spin_in_s,_p_and_d": {"r²SCAN": "0.007 0.039 0.000", "LAK": "0.007 0.044 0.000", "HSE06": "0.008 0.039 0.000"}, "isotropic_coupling_MHz": {"r²SCAN": -64.4, "LAK": -65.9, "HSE06": -69.3}, "principal_values_MHz": {"r²SCAN": [-56.3, -56.4, -80.4], "LAK": [-57.4, -57.7, -82.4], "HSE06": [-60.7, -61.1, -86.2]}}, {"nucleus": "¹¹⁵In of atom 41", "neighbours": "O at 2.08, 2.08, 2.09, 2.20 and 2.21 Å; nearest metal Zn at 3.02 Å", "from_the_defect_Å": 4.16, "in_the_perfect_film": "O at 2.07, 2.09, 2.11, 2.14 and 2.27 Å; nearest metal In at 3.26 Å", "moved_from_there_Å": 0.14, "spin_in_s,_p_and_d": {"r²SCAN": "0.005 0.003 0.001", "LAK": "0.005 0.004 0.001", "HSE06": "0.006 0.004 0.001"}, "isotropic_coupling_MHz": {"r²SCAN": 164, "LAK": 137, "HSE06": 150}, "principal_values_MHz": {"r²SCAN": [159, 159, 172], "LAK": [132, 132, 146], "HSE06": [146, 146, 160]}}, {"nucleus": "¹¹⁵In of atom 43", "neighbours": "O at 2.12, 2.15, 2.21, 2.27, 2.29 and 2.38 Å; nearest metal In at 3.39 Å", "from_the_defect_Å": 5.1, "in_the_perfect_film": "O at 2.10, 2.15, 2.19, 2.29, 2.31 and 2.37 Å; nearest metal In at 3.32 Å", "moved_from_there_Å": 0.07, "spin_in_s,_p_and_d": {"r²SCAN": "0.004 0.001 0.000", "LAK": "0.004 0.001 0.000", "HSE06": "0.004 0.001 0.000"}, "isotropic_coupling_MHz": {"r²SCAN": 123, "LAK": 98, "HSE06": 112}, "principal_values_MHz": {"r²SCAN": [122, 122, 126], "LAK": [96, 97, 101], "HSE06": [111, 111, 115]}}], "ESR_pattern's_standard_deviation_mT": {"whole": {"r²SCAN": 46.4, "LAK": 43.4, "HSE06": 44.7}, "without_the_nucleus_that_adds_most": {"r²SCAN": 37.2, "LAK": 32.8, "HSE06": 34.6}}, "run_times": ["r²SCAN single point with spin, and hyperfine couplings, in VASP (176 atoms): 1,785 s on 16 vCPUs (Intel Xeon).", "LAK single point with spin, and hyperfine couplings, in VASP (176 atoms): 2,559 s on 16 vCPUs (AMD EPYC).", "HSE06 single point with spin, and hyperfine couplings, in VASP (176 atoms): 3,054 s on 32 vCPUs (Intel Xeon)."]}